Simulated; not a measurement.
{"formula": "Sc4Ru2CuIn", "space_group": "R-3m", "property": "relaxed structure and formation energy", "method": {"name": "r²SCAN", "program": "dft", "known_error": "On alloys and other crystals with few anions or none in our tests, it missed measured formation enthalpies by 0.05 eV per atom and volumes by 1.5% on average. Its competing phases and elements may have used any of our builds. Put on one zero, their energies agreed within 0.13 meV per atom in nine of ten, but about one magnetic run in fifty ended in another state."}, "notes": ["A learned potential took the relaxation's first steps, and DFT finished it. No distortion of lower symmetry was looked for, except any that an order of spins or orbitals brings, so the crystal may be unstable against one.", "The hull is built from a list of measured and predicted phases of these elements, in the same method. Most of those were relaxed by a learned potential and then loosely by DFT, which in a few left the potential's cell as it was.", "In our tests the cohesive energies of 22 transition metals missed by 0.4 eV per atom on average, and a compound carries its elements' errors in proportion.", "The states at the Fermi level are averaged over about 0.1 eV.", "A label such as Sc1 counts that element's sites, in the structure's order.", "The formation energy is relative to hcp Sc (ferromagnetic in r²SCAN, unlike the real metal; the moments lower that metal by about 40 meV per Sc atom), hcp Ru, fcc Cu and tetragonal In.", "Our list of phases has no other structure of this formula, so none was compared."], "values": {"formation_energy_eV_per_atom": -0.487, "energy_above_hull_meV_per_atom": 85, "cohesive_energy_eV_per_atom": 4.86, "band_gap_eV": 0.0, "states_at_fermi_level_per_eV_per_atom": 0.53, "unenhanced_sommerfeld_coefficient_mJ_per_K2_per_mol_of_atoms": 1.24, "density_g_per_cm3": 6.54, "volume_Å3_per_atom": 17.79, "magnetic_order": "none", "dimensions_of_bonding": 3, "is_polar": false, "nearest_neighbours_Å": {"Sc–Cu": 2.71, "Sc–Ru": 2.76, "Sc–In": 2.9}, "neighbours": {"Sc1": "1 Cu at 2.71 Å, 4 Ru (3 at 2.80 and 1 at 2.97 Å), 3 In at 2.90 Å and 6 Sc (3 at 3.27 and 3 at 3.46 Å)", "Sc2": "4 Ru (1 at 2.76 and 3 at 2.90 Å), 3 Cu at 2.81 Å, 1 In at 2.97 Å and 6 Sc (3 at 3.16 and 3 at 3.27 Å)", "Ru": "8 Sc at 2.76 to 2.97 Å and 3 In at 3.28 Å", "Cu": "8 Sc (2 at 2.71 and 6 at 2.81 Å) [cube]", "In": "8 Sc (6 at 2.90 and 2 at 2.97 Å) and 6 Ru at 3.28 Å"}, "shortest_distances_of_other_pairs_Å": {"Ru–Cu": 3.3}, "lowest_mixture_of_other_formulas": [{"formula": "Sc2RuCu", "space_group": "P4/mmm", "share_of_atoms": 0.5, "formation_energy_eV_per_atom": -0.488, "structure_is_from": "OQMD"}, {"formula": "Sc2RuIn", "space_group": "P4/mmm", "share_of_atoms": 0.5, "formation_energy_eV_per_atom": -0.655}], "energy_above_that_mixture_meV_per_atom": 85}, "structure": {"cell": {"a": 4.649, "c": 22.816}, "sites": [["Sc", "6c", 0, 0, 0.1187], ["Sc", "6c", 0, 0, 0.37], ["Ru", "6c", 0, 0, 0.249], ["Cu", "3a", 0, 0, 0], ["In", "3b", 0, 0, 0.5]], "relaxed_in": "r²SCAN", "before_relaxation": {"source": "a calculated one from the Alexandria database", "space_group": "R-3m", "cell": {"a": 4.673, "c": 23.002}, "sites": [["Sc", "6c", 0, 0, 0.1186], ["Sc", "6c", 0, 0, 0.3703], ["Ru", "6c", 0, 0, 0.2491], ["Cu", "3a", 0, 0, 0], ["In", "3b", 0, 0, 0.5]]}}, "notes_on_the_results": {"notes": ["No lower state came from starting with parallel or opposed spins."]}, "run_times": {"relaxation_and_ground_state": ["The learned potential PET-MAD, first guess at the structure, which DFT may not use (8 atoms): 9 s on 4 vCPUs (AMD EPYC).", "r²SCAN single point, 9 runs: from 17 s (8 atoms, 256 k-points, light settings) to 45 s (16 atoms, 128 k-points, spin-polarised, light settings) on 4 vCPUs (Intel Xeon), summing to 4.5 min.", "r²SCAN single point, 2 runs (16 atoms, 128 k-points, spin-polarised, light settings): 27 to 29 s each on 16 vCPUs (Intel Xeon).", "r²SCAN relaxation (8 atoms, 256 k-points, 5 steps): 41 s on 4 vCPUs (Intel Xeon).", "r²SCAN single point with band energies (8 atoms, 338 k-points, bands at 154 k-points): 30 s on 4 vCPUs (Intel Xeon).", "Together these used 38 vCPU-minutes."]}}